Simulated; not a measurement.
{"property": "core-level binding energies and their shifts (XPS)", "surface": "α-cristobalite SiO₂(101) with 4.9 single silanols per nm²", "species": "What this step leaves on the surface.", "step": "First ligand exchange, on α-cristobalite SiO₂(101) with 4.9 single silanols per nm²: Hf(OEt)₄ monomer binds at O–H and loses OEt as EtOH", "equation": "O–H* + Hf(OEt)₄ → O–Hf(OEt)₃* + EtOH", "notation": "A star marks what is bound to the surface. OEt is ethoxo. Hf(OEt)₄ arrives as a monomer. Such compounds can form dimers or chains, and the energies leave out what it takes to part those.", "molecules": ["Hf(OEt)₄, tetraethoxohafnium", "EtOH, ethanol"], "structure_from": "r²SCAN+rVV10 in our DFT code relaxed it, after a search with a learned potential. In that functional the step's energy is -1.34 eV, where a negative one is downhill. That doesn't show that the step occurs, and the product may have lower forms.", "series": ["Core levels after a step on several surfaces: Hf(OEt)₄ monomer binds at X–H and loses OEt as EtOH, changing the surface", "Core levels after a step on α-cristobalite SiO₂(101) with 4.9 single silanols per nm²: M(OEt)₄ binds at O–H and loses OEt as EtOH, changing the central atom M", "Core levels after a step on α-cristobalite SiO₂(101) with 4.9 single silanols per nm²: HfL₄ binds at O–H and loses L as HL, changing the ligand L"], "slab": "The slab was cut from the bulk crystal, with two sheets of tetrahedra. Its lowest layers are held at the bulk's places, and their cut bonds are capped with H. Its top was annealed with the learned potential PET-MAD-S 1.6, and r²SCAN+rVV10 then chose among several forms. Here its cell has 67 O, 32 Si, 30 H, Hf and 6 C in all, on 1.63 nm², which makes 0.61 of the added species per nm².", "definition": "A binding energy is the energy that takes one electron out of that atom's core shell, with the other electrons relaxed and the nuclei held, as in the main line of an X-ray photoelectron spectrum (XPS). It counts from the clean face's vacuum level, with the substrate's own lines held where they are on the clean face, as spectra are aligned in practice. A measured spectrum counts from the sample's Fermi level, and so lies several eV lower, so it's the distances between the lines here, the substrate's included, that compare with one. A shift is this line less the other, so that a positive one is a higher binding energy. Its initial-state part is the change in the depth of the shell's Kohn–Sham level without a hole, and its final-state part is the rest, which is negative where the hole is better screened. Satellites, multiplets and vibrations are left out.", "method": "Plane-wave PAW DFT in VASP 6.6.1, in r²SCAN, HSE06 and PBEsol, all on that one structure, with a cutoff of 450 eV, real-space projectors, Gaussian smearing of 0.05 eV, the Γ point, and the Coulomb kernel cut off across the vacuum. The PAW files are O, Si_GW, H, Hf_sv_GW and C. Each energy is the difference of two self-consistent total energies, with and without the hole (ΔSCF). The hole is spherical and has no spin, and the rest of the core is frozen. The runs have no spin. The electron leaves the slab. Our own classical correction turns the thin slab, with a hole in every cell, into a thick solid with one hole. It treats the hole as a charge in a layered dielectric (after Komsa and Pasquarello, Phys. Rev. Lett. 110, 095505, 2013), whose permittivity is the slab's own answer to a field in r²SCAN. With a hole the bands' fillings are held, with few or no empty bands, so VASP's warnings of too few bands and of their order are expected. The energy is minimised until a step gains under 3 meV, or for at most 16 steps (twice, if those still gain over 30), in PBEsol from the ground state's orbitals, and then in each other functional from the last one's. That aims at the state which grows out of the ground state, though where the hole pulls an empty level down, electrons can drift into it. Charges are Bader's, from critic2, and count the hole's own. They're only a rough guide to a shift, since a hole makes its atom's basin swell, and the border between two atoms of one element moves easily. So a species' gain of Bader electrons overstates what the hole draws from the slab, most of all where its atom is bonded to the surface. A bond here is a distance within about 0.4 Å of the sum of two covalent radii.", "scale": "The calculation gives only differences, so each functional is made to match one measured line of each element, which no shift depends on: Hf 4f7/2 at 14.2 eV from the Fermi level in hafnium (as given by the X-Ray Data Booklet), with HSE06 made to match r²SCAN on HfCl4 gas instead; O 1s at 539.9 eV in H2O gas (as given by Ozaki et al., 2016); C 1s at 290.84 eV in CH4 gas (as given by Wang and Chong, 2025); Si 2p3/2 at 107.1 eV in SiH4 gas (our estimate from the 107.3 eV that Ozaki et al., 2016 give for Si 2p, which we take for the doublet's centre). ", "known_errors": "Our lab check was on OH, water and small molecules on oxides, half of them on TiO₂. r²SCAN missed 14 measured shifts between two lines of one element in one sample by 0.30 eV on average, or 11% of their mean size (HSE06 by 0.31 eV and PBEsol by 0.29 eV), and by 1.1 at most, and had the right sign in 14 of the 14 of 0.2 eV or more. It missed 4 distances between lines of unlike elements by 0.34 eV on average, or 0.16% (HSE06 by 0.26 eV and PBEsol by 0.53 eV), and by 0.5 at most. That met our own marks. It had no case like this one, with such a species on this sort of substrate, so these values' errors may be larger. A transition metal's own line in a compound is less sure: r²SCAN missed 6 measured shifts of Ti, Cr, Fe and Co between gases by 0.45 eV on average, or 18% (HSE06 by 0.30 eV). The scale of Hf is set in a metallic crystal, and carries over to other materials less well. On such scales r²SCAN's binding energies of gases were off from measurements by -0.1 to +0.1 eV for Sn, -1.2 to -0.3 eV for Ti, -1.1 to -0.3 eV for Cr, +0.3 to +0.4 eV for Fe and +0.2 to +0.9 eV for Co (at most 0.3%), and no other element was tested. A distance between such a line and another element's has that error too, and shifts between like compounds should be surer. On the molecules by which we chose the PAW files, r²SCAN's shifts differed on average from those of all-electron PySCF, whose whole core relaxes, by 0.04 eV for Hf (2%; 3 molecules; 0.25 eV in the final-state part alone), 0.03 eV for O (2%; 8 molecules; 0.05 eV in the final-state part alone), 0.05 eV for C (1%; 10 molecules; 0.03 eV in the final-state part alone) and 0.18 eV for Si (7%; 6 molecules; 0.11 eV in the final-state part alone). In tests on a few insulators and semiconductors, a line moved by 0.03 eV on average and 0.16 at most with the holes twice as far apart, at the same coverage (21 holes, in PBEsol); by 0.03 eV on average and 0.10 at most with a thicker slab (9 holes, in PBEsol); by 0.01 eV on average and 0.08 at most with a finer k-mesh (15 holes, in PBEsol); by 0.03 eV on average and 0.13 at most with a cutoff of 600 eV and exact projectors (9 holes, in r²SCAN). Between our thin slabs of one compound, the distance of the substrate's own lines from each other varies by up to about 0.4 eV (0.7 in SrTiO₃). No shift of a surface species from a free molecule was checked against measurements, and such a one also has the error of the face's vacuum level. The lines are for this coverage, and include the field of the species in the other cells. In three PBEsol tests outside metals, a quarter of the coverage moved a line by 0.14 to 0.37 eV, or 14 to 27% of the species' change to the vacuum level. A line also depends on its structure: bonds 0.02 Å shorter moved one molecule's Hf 4f by 0.22 eV.", "substrate": {"about": "Its own lines are of a hole on one atom near the clean slab's middle, which is only 4 Å under its outermost atoms, moved by their initial-state shifts to the mean of that element's atoms there.", "binding_energy_eV": {"Si 2p3/2": {"r²SCAN": 108.64, "HSE06": 108.69, "PBEsol": 108.4}, "O 1s": {"r²SCAN": 537.97, "HSE06": 537.95, "PBEsol": 537.94}}, "electronic_permittivity_in_the_slab's_middle_in_r²SCAN": 2.2, "change_of_the_vacuum_level_from_the_clean_face's_in_r²SCAN_eV": -0.28}, "lines": [{"line": "Hf 4f7/2", "atom": "Hf1", "which_is": "Hf in C6H15HfO3, bonded to 3 O, and to 2 O of the surface", "atoms_like_it_with_itself": 1, "bond_lengths_ang": {"O": [1.9, 1.96, 1.99], "surface O": [1.97, 2.44]}, "height_over_the_clean_face's_outermost_heavy_atom_ang": 1.3, "binding_energy_eV": {"r²SCAN": 21.72, "HSE06": 21.74, "PBEsol": 21.37}, "shifts": [{"from": "free Hf(OEt)4's Hf bonded to 4 O", "eV": {"r²SCAN": 0.36, "HSE06": 0.37, "PBEsol": 0.34}, "initial-state_part_in_r²SCAN_eV": 0.93, "final-state_part_in_r²SCAN_eV": -0.57}], "in_r²SCAN": {"bader_charge_without_and_with_the_hole_e": [2.59, 2.74], "species'_gain_of_bader_electrons_with_the_hole": 0.25, "correction_for_the_hole's_images_already_included_eV": 2.2}}, {"line": "O 1s", "atom": "O2", "which_is": "O in C6H15HfO3, bonded to C and Hf", "atoms_like_it_with_itself": 3, "bond_lengths_ang": {"C": [1.41], "Hf": [1.9]}, "height_over_the_clean_face's_outermost_heavy_atom_ang": 2.5, "binding_energy_eV": {"r²SCAN": 536.62, "HSE06": 536.59, "PBEsol": 536.74}, "shifts": [{"from": "the substrate's own line", "eV": {"r²SCAN": -1.35, "HSE06": -1.36, "PBEsol": -1.2}, "initial-state_part_in_r²SCAN_eV": -0.83, "final-state_part_in_r²SCAN_eV": -0.52}, {"from": "free Hf(OEt)4's O bonded to C and Hf (the mean of 4 such atoms, at 536.63 eV in r²SCAN, which lie from 536.56 to 536.74)", "eV": {"r²SCAN": 0.0, "HSE06": -0.02, "PBEsol": 0.0}, "initial-state_part_in_r²SCAN_eV": 0.58, "final-state_part_in_r²SCAN_eV": -0.58}], "in_r²SCAN": {"bader_charge_without_and_with_the_hole_e": [-1.21, -0.69], "species'_gain_of_bader_electrons_with_the_hole": 0.12, "range_of_the_like_atoms'_initial-state_shifts_from_this_one_eV": [-0.13, 0.16], "correction_for_the_hole's_images_already_included_eV": 2.26}}, {"line": "C 1s", "atom": "C3", "which_is": "C in C6H15HfO3, bonded to 2 H, O and C", "atoms_like_it_with_itself": 3, "bond_lengths_ang": {"H": [1.1, 1.1], "O": [1.41], "C": [1.52]}, "height_over_the_clean_face's_outermost_heavy_atom_ang": 2.9, "binding_energy_eV": {"r²SCAN": 291.74, "HSE06": 291.77, "PBEsol": 291.72}, "shifts": [{"from": "free Hf(OEt)4's C bonded to 2 H, O and C", "eV": {"r²SCAN": -0.12, "HSE06": -0.13, "PBEsol": -0.13}, "initial-state_part_in_r²SCAN_eV": 0.42, "final-state_part_in_r²SCAN_eV": -0.54}], "in_r²SCAN": {"bader_charge_without_and_with_the_hole_e": [0.54, -0.5], "species'_gain_of_bader_electrons_with_the_hole": 0.08, "range_of_the_like_atoms'_initial-state_shifts_from_this_one_eV": [-0.11, 0.02], "correction_for_the_hole's_images_already_included_eV": 2.31}}, {"line": "C 1s", "atom": "C4", "which_is": "C in C6H15HfO3, bonded to 3 H and C", "atoms_like_it_with_itself": 3, "bond_lengths_ang": {"H": [1.09, 1.09, 1.09], "C": [1.52]}, "height_over_the_clean_face's_outermost_heavy_atom_ang": 1.7, "binding_energy_eV": {"r²SCAN": 290.0, "HSE06": 290.01, "PBEsol": 289.99}, "shifts": [{"from": "free Hf(OEt)4's C bonded to 3 H and C", "eV": {"r²SCAN": -0.37, "HSE06": -0.38, "PBEsol": -0.4}, "initial-state_part_in_r²SCAN_eV": 0.29, "final-state_part_in_r²SCAN_eV": -0.66}], "in_r²SCAN": {"bader_charge_without_and_with_the_hole_e": [-0.01, -1.11], "species'_gain_of_bader_electrons_with_the_hole": 0.05, "correction_for_the_hole's_images_already_included_eV": 2.23}}, {"line": "O 1s", "atom": "O5", "which_is": "surface O bonded to H and Si, and to Hf of the species", "atoms_like_it_with_itself": 1, "bond_lengths_ang": {"H": [0.97], "Si": [1.65], "species Hf": [2.44]}, "height_over_the_clean_face's_outermost_heavy_atom_ang": 0.0, "binding_energy_eV": {"r²SCAN": 538.99, "HSE06": 538.99, "PBEsol": 538.89}, "shifts": [{"from": "the substrate's own line", "eV": {"r²SCAN": 1.01, "HSE06": 1.04, "PBEsol": 0.95}, "initial-state_part_in_r²SCAN_eV": 0.78, "final-state_part_in_r²SCAN_eV": 0.23}], "in_r²SCAN": {"bader_charge_without_and_with_the_hole_e": [-1.47, -0.89], "correction_for_the_hole's_images_already_included_eV": 2.09}}, {"line": "O 1s", "atom": "O6", "which_is": "surface O bonded to Si, and to Hf of the species", "atoms_like_it_with_itself": 1, "bond_lengths_ang": {"Si": [1.59], "species Hf": [1.97]}, "height_over_the_clean_face's_outermost_heavy_atom_ang": -0.4, "binding_energy_eV": {"r²SCAN": 536.57, "HSE06": 536.56, "PBEsol": 536.59}, "shifts": [{"from": "the substrate's own line", "eV": {"r²SCAN": -1.4, "HSE06": -1.4, "PBEsol": -1.35}, "initial-state_part_in_r²SCAN_eV": -0.84, "final-state_part_in_r²SCAN_eV": -0.56}], "in_r²SCAN": {"bader_charge_without_and_with_the_hole_e": [-1.48, -0.84], "correction_for_the_hole's_images_already_included_eV": 2.08}}], "agreement_of_the_functionals": {"shifts_whose_sign_they_agree_on": 6, "shifts_whose_sign_they_disagree_on": 0, "other_shifts_within_0.1_eV_of_zero_in_one_or_more": 1, "their_mean_span": "0.06 eV, or 8% of the shifts' mean size"}, "clean_face's_top_atoms'_binding_energies_in_r²SCAN_eV": ["O bonded to H and Si, 0.3 Å deep: 538.52", "O bonded to 2 Si, 1.3 Å deep: 538.13", "O bonded to 2 Si, 1.9 Å deep: 538.04", "O bonded to 2 Si, 2.9 Å deep: 537.98"], "structure": {"about": "In Å, with z along the outward normal. The atoms with lines are numbered, and the rest of the species and the slab's nearest atoms follow.", "cell_ang": [[12.857, 0.0, 0.0], [-2.052, 12.692, 0.0], [0.0, 0.0, 22.0]], "atoms": ["Hf1 0.00 0.00 0.00", "O2 -1.49 -0.08 1.18", "C3 -2.82 -0.35 1.57", "C4 -3.69 -0.72 0.39", "O5 2.10 -0.04 -1.25", "O6 -0.95 -0.47 -1.65", "C 1.29 4.08 0.79", "C 1.57 2.81 0.01", "O 0.44 1.93 0.06", "H 2.15 4.75 0.71", "H 0.43 4.60 0.38", "H 1.11 3.86 1.84", "H 1.78 3.05 -1.04", "H 2.45 2.29 0.41", "C -0.12 -3.50 0.66", "C 0.90 -2.64 1.40", "O 1.14 -1.42 0.71", "H -1.08 -2.98 0.59", "H 0.24 -3.72 -0.34", "H -0.28 -4.44 1.19", "H 1.85 -3.17 1.49", "H 0.54 -2.42 2.41", "H -3.72 0.10 -0.33", "H -3.30 -1.60 -0.12", "H -4.71 -0.93 0.72", "H -3.22 0.54 2.08", "H -2.80 -1.16 2.31", "H 2.46 -0.87 -0.91", "Si -1.26 -1.09 -3.09", "Si 2.50 0.59 -2.72", "H -0.84 2.71 -0.67", "O 1.20 1.45 -3.10", "O -0.77 -0.01 -4.21", "O -0.43 -2.47 -3.27", "O -1.57 3.12 -1.21", "O 2.74 -0.60 -3.79", "O 3.80 1.54 -2.60", "O -2.81 -1.50 -3.35", "O 2.66 -3.62 -1.58", "H -3.80 2.71 -1.26", "O 0.06 4.74 -2.60", "O -4.16 0.69 -3.20", "O 2.58 4.87 -3.29", "O -4.72 2.73 -1.58", "O -1.62 -4.80 -2.62", "O 0.91 -4.66 -3.30", "O -5.33 -1.65 -2.61", "H 3.57 -3.61 -1.25", "Si 0.00 1.41 -4.18", "Si -0.56 -4.04 -3.58", "O 4.36 5.93 -1.59"]}, "run_times": ["the ground state of a slab in VASP, in PBEsol and then r²SCAN and then HSE06, with its answer to a field (136 atoms): 1,922 s on 16 vCPUs (AMD EPYC).", "a core hole of a slab in VASP, in PBEsol and then r²SCAN and then HSE06, 6 runs (136 atoms): 710 to 1,422 s each on 16 vCPUs (AMD EPYC, Intel Xeon)."]}